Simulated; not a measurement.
{"formula": "MnFe3", "space_group": "Pm-3n", "property": "optical response and colour of a metal", "method": {"name": "r²SCAN", "program": "dft", "known_error": "In our tests on 21 metals, its reflectance near 633 nm missed the measured one by 4 percentage points in the median, but by 19 to 28 in copper, TiN and AuAl₂, and in an earlier test by 38 in VN."}, "notes": ["The spectrum is that of independent particles, without local fields or spin–orbit coupling. The free electrons' damping isn't calculated, but taken as 0.1 eV. The transitions between bands are smeared by 0.1 eV, and their lifetimes, which would smooth peaks and dips, are left out.", "A reflectance is a flat surface's at normal incidence, and the colour is that of its mirror reflection in daylight. They and ε are means over polarisations. The film is free-standing and has that mean ε, and the sunlight is AM1.5G. The sphere is far smaller than the wavelength, and a value for a range is a mean over photon energy. The dip is the lowest clear local minimum from 390 to 750 nm, and its place is only rough.", "These are the figures of the magnetic order that is given, and can change much with that order. The plasma energy and colour can be far off if the moments are false.", "The lowest plasmon is taken as the first energy at which ε₁ rises through zero with an ε₂ under 2, or under 5 if that zero is sharp. The strongest peak of energy loss can lie far higher. Over 8 eV ε₁ often grazes zero, so the plasmon can be many eV wide, and another zero could have counted. Its energy hasn't been tested against measurement.", "The remaining notes are on the crystal's structure and ground state.", "r²SCAN puts the magnetic metals Cr, Fe and Co too low in energy beside many of their compounds, so one that has been made can seem unstable, most of all where that element is among its competing phases.", "r²SCAN can give a metal moments that are too large, or that the real one lacks, and can choose the wrong order."], "caution": "The crystal's structure or ground state is in some doubt; see the notes after the results.", "values": {"unscreened_plasma_energy_of_free_electrons_eV": 2.91, "lowest_plasmon_eV": 11.43, "interband_onset_eV": null, "reflectance_percent": {"450 nm": 57, "550 nm": 55, "633 nm": 62, "650 nm": 64}, "permittivity_at_633_nm": {"ε1": -5.9, "ε2": 27}, "dip_in_reflectance": {"wavelength_nm": 510, "reflectance_percent": 53}, "interband_ε2": {"0.5 eV": 53, "0.75 eV": 30, "1 eV": 32, "1.25 eV": 45, "1.5 eV": 50, "2 eV": 26, "3 eV": 17, "5 eV": 7.9}, "plasmonic_quality_−ε1/ε2_at_633_nm": 0.22, "colour_CIELAB": {"L*": 80, "a*": 5, "b*": 1, "C*": 5}, "sunlight_absorbed_by_an_opaque_piece_percent": 40, "daylight_through_a_10_nm_film_percent": 20, "absorption_of_a_small_sphere_in_water_um2_per_um3": {"400 to 700 nm": 12, "700 to 1350 nm": 2.6}, "mean_interband_ε2_from_800_to_2500_nm": 40}, "structure": {"cell": {"a": 4.605}, "sites": [["Mn", "2a", 0, 0, 0], ["Fe", "6c", 0.25, 0, 0.5]], "relaxed_in": "r²SCAN", "starting_structure": "a calculated one from the Alexandria database"}, "ground_state": {"method": "r²SCAN", "program": "dft", "energy_above_hull_meV_per_atom": 123, "magnetic_order": "ferrimagnetic"}, "notes_on_the_results": {"notes": ["The mean ε₁ first rises through zero at 0.38 eV, but with an ε₂ of 64 that is too damped to count as a plasmon. The lowest zero that is sharp, or has little loss, is the plasmon at 11.43 eV.", "Up to 8 eV, the mean ε₂ of the transitions between bands has local peaks of 51 at 1.4 eV, 21 at 3.5 eV and 4.9 at 7.4 eV. It is already over 1 at 0.3 eV, the lowest energy that is looked at, so no onset is given. A clear window, in which it stays under 1 just above the plasmon, is looked for only where the plasmon lies under 5 eV.", "The absorption of a small sphere of it in water has no strong, clear peak between 0.5 and 5 eV, but rises to 67 μm² per μm³ by 5 eV. The sphere's plasmon needs ε₁ near −3.5 and a small ε₂.", "The remaining notes are on the crystal's structure and ground state.", "Another structure of this formula, one from the Materials Project in space group P4/mmm, lies 43 meV per atom below the crystal."]}, "run_times": {"this_property": ["r²SCAN single point with independent-particle optics (8 atoms, 11×11×11 k-mesh, 140 bands, k·p interpolation between the k-points, spin-polarised): 3.8 min on 4 vCPUs (Intel Xeon)."]}}